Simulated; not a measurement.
{"formula": "CuNiI4", "space_group": "C2", "property": "Bader charges", "method": {"name": "r²SCAN+U+rVV10 (U = 3 eV on Cu and 2.4 eV on Ni), with Bader's analysis of the density", "program": "our DFT code", "known_error": "In our tests on over 100 crystals, our DFT code's and VASP's mean charges of an element differed by 0.01 e in the median, and by about 0.3 e at most, in perchlorates, where our DFT code's match a calculation with all the electrons."}, "notes": ["A Bader charge is not an oxidation state: in a salt it's usually smaller, and in an alloy it also counts how the atoms share the space.", "Our own script averages the atoms' charges, and gives any maximum of the density on a bond between two like atoms of a non-metal or metalloid to those atoms.", "Electrons between the atoms, as in an electride, count as an atom's unless the density has a maximum there.", "The values leave out spin–orbit coupling.", "The remaining notes are on the crystal's structure and ground state.", "r²SCAN+U+rVV10 can choose the wrong magnetic order, or give one to a crystal that really has none.", "With a U, an order of the d orbitals can distort a crystal far more than it really does."], "caution": "The crystal's structure or ground state is in some doubt; see the notes after the results.", "structure": {"cell": {"a": 8.329, "b": 10.904, "c": 5.943, "beta": 133.48}, "sites": [["Cu", "2a", 0, 0, 0], ["Ni", "2b", 0, 0.264, 0.5], ["I", "4c", 0.2434, 0.8697, 0.9727], ["I", "4c", 0.2484, 0.623, 0.4931]], "relaxed_in": "r²SCAN+U+rVV10 (U = 3 eV on Cu and 2.4 eV on Ni)", "starting_structure": "a calculated one from the Alexandria database"}, "values": {"mean_charges_e": {"Cu": 0.4, "Ni": 0.71, "I": -0.28}, "mean_basin_volumes_Å3": {"Cu": 15.8, "Ni": 15.0, "I": 41.3}}, "ground_state": {"method": "r²SCAN+U+rVV10", "program": "our DFT code", "energy_above_hull_meV_per_atom": 133, "magnetic_order": "ferromagnetic"}, "notes_on_the_results": {"notes": ["The remaining notes are on the crystal's structure and ground state.", "The crystal's relaxation began in space group I-4 with 6 atoms in the primitive cell, and didn't keep that symmetry.", "The crystal comes out as a metal with its U, which suits insulators: a U favours moments, and an order of charges or orbitals that would open a gap can be missed."]}, "run_times": {"this_property": ["Our DFT code, r²SCAN+U+rVV10 single point with Bader charges (6 atoms, 448 k-points, spin-polarised): 4.3 min on 16 vCPUs (Intel Xeon)."]}}